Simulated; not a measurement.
{"formula": "Er5Ru2O12", "space_group": "C2/m", "property": "magnetic ground state among collinear orders", "method": {"name": "r²SCAN", "program": "our DFT code", "known_error": "On insulators without a U in our tests, it told rightly whether a magnet has a net moment or is an antiferromagnet in 124 of 135, missed measured ordered moments by 0.4 μB on average, and gave an order to 9 of 22 that really have none. Its competing phases and elements may have used any of our builds. Put on one zero, their energies agreed within 0.13 meV per atom in nine of ten, but about one magnetic run in fifty ended in another state."}, "notes": ["The moments are spins alone, and a site's is that within a sphere whose radius is about 0.4 of its atom's shortest bond. That holds only a third to three quarters of a 4d or 5d ion's spin.", "A label such as O1 counts that element's sites, in the structure's order.", "Er is calculated as trivalent, with its 4f electrons held in the core, so their moment and levels are left out. Its PAW file is pslibrary's, regenerated with an added f projector that was set by agreement with VASP."], "caution": "Some of these results are doubtful; see the notes after them.", "values": {"magnetic_order_without_4f_moments": "antiferromagnetic", "kind_of_order_is_decided_in_this_method": true, "net_moment_without_4f_moments_μB_per_formula_unit": 0.0, "site_moments_without_4f_moments_μB": {"Ru": [1.34, -1.34], "O1": [0.17, -0.17], "O4": [0.15, -0.15]}, "list_of_orders": [{"order": "the ground state's order (spins opposed in none of the Ru–Ru pairs at 2.71 Å, all at 3.02 Å, half at 6.09 Å and none at 7.25 Å)", "energy_meV_per_magnetic_atom": -10.1}, {"order": "spins opposed in none of the Ru–Ru pairs at 2.71 Å, all at 3.02 Å, half at 6.09 Å and all at 7.25 Å", "energy_meV_per_magnetic_atom": -10.0}, {"order": "spins opposed in none of the Ru–Ru pairs at 2.71 Å, none at 3.02 Å, all at 6.09 Å and all at 7.25 Å", "energy_meV_per_magnetic_atom": -4.1}, {"order": "spins opposed in none of the Ru–Ru pairs at 2.71 Å, none at 3.02 Å, all at 6.09 Å and none at 7.25 Å", "energy_meV_per_magnetic_atom": -3.7}, {"order": "parallel spins", "energy_meV_per_magnetic_atom": 0}, {"order": "spins opposed in all of the Ru–Ru pairs at 2.71 Å, all at 3.02 Å, all at 6.09 Å and all at 7.25 Å", "energy_meV_per_magnetic_atom": 127}]}, "structure": {"cell": {"a": 12.166, "b": 5.734, "c": 7.241, "beta": 107.52}, "sites": [["Er", "2a", 0, 0, 0], ["Er", "4i", 0.3022, 0, 0.1394], ["Er", "4i", 0.3105, 0, 0.6725], ["Ru", "4h", 0, 0.236, 0.5], ["O", "4i", 0.0005, 0, 0.3047], ["O", "4i", 0.4995, 0, 0.3144], ["O", "8j", 0.1532, 0.2511, 0.0738], ["O", "8j", 0.1653, 0.2593, 0.5841]], "relaxed_in": "r²SCAN", "starting_structure": "a calculated one from the Alexandria database"}, "ground_state": {"method": "r²SCAN", "program": "our DFT code", "energy_above_hull_meV_per_atom": 0}, "notes_on_the_results": {"notes": ["By their coarse meshes of k-points, the list's energies can be several meV off.", "Spins are parallel out to 2.71 Å, and opposed in all of the Ru–Ru pairs at 3.03 Å. The spins form (110) layers 2.4 to 2.7 Å apart, two up and two down.", "This is the lowest state found from 13 collinear starts. The list's distances and energies, per Ru, are from rougher runs with fewer k-points, on the structure relaxed from parallel spins. With the two compared states relaxed and with the full k-points, this state lies 10.4 meV per Ru below parallel spins. The list leaves out further states, from −0.8 up.", "Without a U, the gap in r²SCAN of a compound with moments on an open d shell can be several times too narrow.", "The ground state leaves out spin–orbit coupling, which is strong on Ru, and can change or remove the moments, and with them the order and any gap."]}}